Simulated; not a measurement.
{"material": "amorphous SiO₂/largely crystalline HfO₂ with an oxide layer of 75% B and 25% In", "family": "dipole layers between amorphous silica and largely crystalline hafnia", "design": {"dopant": "B", "codopant": "In", "share": 25}, "added_cations_1e14_per_cm2": {"B": 5.44, "In": 1.81}, "method": "Learned potentials made this structure. NEP89 quenched the two films, and PET-MAD relaxed them, and then, with every mass set to 25 u, melted the middle of the stack at 5000 K, held it at 3200 K for 4.5 ps, cooled it to 1400 K in 9 ps and then to 100 K, and relaxed it. r²SCAN at 500 eV (PAW, Γ point, dipole correction) then relaxed it for up to 12 steps, towards 0.12 eV/Å. Atoms tagged 0 stayed where the potentials put them, and those tagged 2 moved as one body. The undoped stacks' and crystalline oxides' values were calculated beforehand in the DFT code, with the same PAW files. A threshold shift is the vacuum step of a blank, which is the same stack with a layer of HfO₂, less this stack's.", "check_against_measurements": "This method missed its check: for six elements, differences between mean shifts were 0.32 V off, where 0.25 was allowed and predicting no change gives 0.44. That supports a large change's direction, and not its size. The other quantities are unchecked. No measured shift was compared for B. No measured shift was compared for In.", "limits": "There is no silicon channel, gate metal or fixed charge, and the layer was put at the interface by hand. The potentials have no explicit long-range electrostatics. PET-MAD's energies favour large dipoles more than r²SCAN's do, so it probably exaggerates differences between layers. The slab's free faces can set its gap. The melt's height is fixed by an assumed volume for each oxide, which the added thickness mostly repeats.", "note": "This is one small glass. Its step scatters from glass to glass by 0.6 to 1.2 V, depending on the layer, so only the mean of many is a prediction. A state's shares are as the DFT code divides it among the atoms, and another division would give other shares.", "zero_of_the_shifts": "The blank only adds HfO₂ to HfO₂, which should shift nothing, yet its vacuum step lies 0.26 ± 0.05 V from that of the stack with no layer, for an unknown cause. So the zero of these shifts is unsure by about that much, and those from the blank were mostly more negative than the measured ones. This layer's mean shift is negative from the blank and positive from the stack with no layer, so the calculation doesn't show which way it moves a threshold.", "threshold_shift_of_all_cells_V": {"mean": -0.153, "standard_error": 0.076, "cells": 126, "mean_from_the_stack_with_no_layer": 0.111}, "r2SCAN": {"vacuum_step_hafnia_less_silica_eV": -1.639, "slab_gap_eV": 3.957, "highest_filled_state_shares": {"O": 0.95, "Si": 0.01, "Hf": 0.02, "B": 0.01, "In": 0.0}, "lowest_empty_state_shares": {"O": 0.47, "Si": 0.0, "Hf": 0.26, "B": 0.01, "In": 0.25}, "threshold_shift_V": -0.186, "largest_force_left_eV_per_angstrom": 0.348, "dopants": {"B": {"effective_coordination_number": 2.94, "oxygen_bond_angstrom": 1.382, "share_of_its_oxygens_on_Si": 0.19, "share_of_its_oxygens_on_Hf": 0.75}, "In": {"effective_coordination_number": 4.87, "oxygen_bond_angstrom": 2.133, "share_of_its_oxygens_on_Si": 0.2, "share_of_its_oxygens_on_Hf": 0.9}}, "Si_O_Si_bridges": 43, "oxygens_on_one_Si": 10, "O_O_bonds": 0}, "structure_from_the_learned_potentials": {"cell_angstrom": [10.5, 10.5, 29.0], "elements": "O Si O O O O O O Si Si O O O Si O O O Si O O Si O O O Si Si O Si Si Si Si O O O O O O Si Si O Si O Si O O O O O Si Si O O O Si O O O Si O O Si O Si O O Si Si O O O O O Hf O O O Hf O O O O O O O O O Hf O Hf O O O O O O O Hf O O O O O Hf O Hf O O O Hf O Hf Hf Hf O O O Hf O Hf Hf O O O Hf Hf O Hf O Hf O O Hf O O O Hf O Hf Hf Hf O Hf O O O O O B In O O O O B B O O B In B O B O O", "tags": "11000011000111110101000110110001100010001001010111000100100101010110100021211122221122221212212211122111121222221212111121122122212211111212211111111111111111111111", "positions_angstrom": [[0.39, 4.838, 11.897], [0.709, 1.303, 9.492], [7.84, 9.416, 5.891], [8.157, 5.403, 7.68], [1.144, 0.239, 6.138], [3.814, 4.537, 5.878], [7.349, 8.629, 10.243], [6.833, 0.856, 9.853], [5.002, 1.686, 6.413], [2.759, 5.348, 6.841], [5.724, 2.92, 5.667], [5.181, 2.932, 10.435], [5.067, 9.662, 10.738], [4.958, 10.428, 12.192], [8.509, 4.068, 12.483], [8.527, 1.616, 12.535], [7.448, 3.324, 9.188], [9.301, 5.236, 11.637], [1.737, 1.59, 8.26], [3.723, 0.978, 12.044], [8.158, 5.497, 6.052], [0.932, 2.723, 5.94], [3.029, 6.828, 6.259], [9.12, 5.09, 10.042], [8.578, 8.376, 11.305], [9.995, 9.21, 8.943], [9.919, 8.569, 10.416], [1.295, 3.562, 11.379], [6.322, 9.556, 6.457], [4.019, 7.942, 6.875], [8.679, 4.283, 8.73], [5.019, 5.51, 10.281], [8.784, 6.826, 11.947], [1.177, 5.092, 6.74], [6.14, 9.698, 8.075], [0.122, 8.522, 5.895], [1.549, 2.388, 12.487], [4.744, 5.787, 8.737], [5.435, 4.437, 6.122], [9.903, 0.354, 8.993], [4.454, 5.178, 14.117], [5.652, 0.36, 5.796], [0.051, 3.935, 6.517], [2.983, 4.658, 14.574], [9.838, 3.474, 7.912], [4.753, 4.561, 12.633], [8.956, 8.503, 7.931], [1.502, 0.473, 10.647], [2.093, 0.886, 12.107], [6.214, 2.28, 9.336], [4.578, 7.365, 8.311], [5.369, 8.294, 6.043], [9.338, 4.465, 5.564], [4.555, 10.298, 15.061], [8.583, 6.984, 5.652], [2.973, 9.179, 6.784], [0.455, 2.774, 10.195], [1.333, 9.26, 6.741], [5.412, 1.902, 7.958], [2.787, 4.065, 10.943], [9.041, 8.372, 6.309], [5.116, 9.178, 16.132], [1.845, 1.586, 6.64], [8.202, 2.863, 14.543], [5.596, 4.886, 7.684], [4.402, 4.212, 11.097], [6.334, 9.796, 9.693], [3.397, 1.702, 6.23], [1.625, 10.281, 13.184], [3.217, 5.222, 8.423], [0.969, 8.95, 8.298], [6.674, 5.241, 5.423], [6.549, 7.644, 23.151], [1.171, 2.645, 19.224], [0.005, 5.905, 23.524], [2.346, 2.375, 16.41], [9.492, 2.341, 16.257], [4.609, 9.615, 13.56], [2.447, 9.401, 23.571], [5.252, 9.393, 23.52], [2.766, 4.146, 21.747], [0.046, 4.157, 21.561], [9.765, 9.4, 19.84], [9.318, 2.381, 19.946], [2.448, 5.896, 23.565], [8.021, 0.647, 21.76], [6.547, 0.644, 23.147], [7.693, 9.398, 23.577], [0.016, 0.786, 19.346], [0.052, 0.648, 21.564], [7.141, 6.335, 17.186], [10.498, 2.409, 23.515], [2.771, 0.646, 21.756], [1.131, 5.605, 19.356], [5.302, 7.638, 21.562], [8.024, 7.651, 21.766], [2.796, 6.251, 18.544], [4.054, 2.447, 19.906], [5.865, 3.728, 17.604], [5.295, 4.143, 21.554], [2.441, 2.4, 23.566], [4.214, 9.395, 19.78], [5.7, 0.523, 19.487], [7.578, 2.218, 17.06], [2.815, 2.037, 18.269], [0.054, 7.662, 21.571], [4.419, 0.678, 17.933], [8.018, 4.152, 21.754], [3.886, 5.895, 22.038], [7.689, 2.398, 23.566], [9.136, 5.901, 22.05], [1.298, 4.15, 23.144], [5.137, 4.102, 19.431], [5.301, 0.64, 21.559], [0.038, 3.911, 16.982], [5.251, 5.889, 23.516], [3.274, 9.396, 17.765], [5.666, 4.728, 15.098], [0.003, 7.551, 19.414], [1.987, 4.256, 16.214], [5.246, 2.396, 23.513], [7.485, 8.099, 15.095], [4.444, 7.39, 17.703], [1.304, 7.651, 23.154], [1.298, 0.65, 23.149], [4.101, 5.819, 19.972], [3.887, 9.397, 22.043], [7.694, 5.894, 23.575], [9.131, 2.401, 22.041], [3.244, 4.307, 17.884], [0.003, 9.409, 23.535], [3.882, 2.397, 22.036], [3.036, 10.421, 15.675], [0.126, 1.431, 14.972], [10.266, 7.432, 17.41], [5.765, 7.261, 15.96], [5.307, 1.19, 15.012], [6.544, 4.145, 23.142], [1.073, 10.25, 15.04], [9.14, 9.401, 22.055], [2.772, 7.649, 21.759], [10.148, 4.154, 19.301], [1.992, 8.064, 18.911], [9.276, 5.984, 19.928], [6.434, 0.567, 12.479], [1.58, 8.66, 16.399], [6.654, 2.439, 19.343], [7.095, 3.064, 18.101], [5.78, 7.742, 19.491], [8.092, 4.278, 18.277], [6.572, 5.744, 19.374], [4.615, 6.78, 14.42], [9.789, 9.094, 14.927], [7.32, 5.495, 18.226], [7.792, 0.445, 12.434], [1.896, 0.232, 18.52], [8.414, 9.673, 12.328], [8.408, 2.854, 13.172], [6.227, 2.855, 15.55], [0.97, 7.493, 16.798], [9.864, 0.896, 17.519], [8.644, 8.589, 15.028], [1.767, 6.326, 16.674], [6.822, 9.491, 19.213]]}, "structure_after_r2SCAN": {"cell_angstrom": [10.5, 10.5, 29.0], "elements": "O Si O O O O O O Si Si O O O Si O O O Si O O Si O O O Si Si O Si Si Si Si O O O O O O Si Si O Si O Si O O O O O Si Si O O O Si O O O Si O O Si O Si O O Si Si O O O O O Hf O O O Hf O O O O O O O O O Hf O Hf O O O O O O O Hf O O O O O Hf O Hf O O O Hf O Hf Hf Hf O O O Hf O Hf Hf O O O Hf Hf O Hf O Hf O O Hf O O O Hf O Hf Hf Hf O Hf O O O O O B In O O O O B B O O B In B O B O O", "tags": "11000011000111110101000110110001100010001001010111000100100101010110100021211122221122221212212211122111121222221212111121122122212211111212211111111111111111111111", "positions_angstrom": [[0.392, 4.798, 11.905], [0.72, 1.28, 9.506], [7.84, 9.416, 5.891], [8.157, 5.403, 7.68], [1.144, 0.239, 6.138], [3.814, 4.537, 5.878], [7.335, 8.585, 10.219], [6.895, 0.826, 9.834], [5.002, 1.686, 6.413], [2.759, 5.348, 6.841], [5.724, 2.92, 5.667], [5.16, 2.828, 10.362], [5.051, 9.68, 10.653], [4.922, 10.348, 12.143], [8.492, 4.061, 12.436], [8.432, 1.623, 12.288], [7.448, 3.324, 9.188], [9.312, 5.223, 11.619], [1.737, 1.59, 8.26], [3.692, 0.906, 12.088], [8.158, 5.497, 6.052], [0.932, 2.723, 5.94], [3.029, 6.828, 6.259], [9.149, 5.094, 10.024], [8.566, 8.351, 11.283], [9.995, 9.21, 8.943], [9.911, 8.561, 10.408], [1.297, 3.517, 11.388], [6.322, 9.556, 6.457], [4.019, 7.942, 6.875], [8.679, 4.283, 8.73], [5.013, 5.447, 10.269], [8.791, 6.807, 11.925], [1.177, 5.092, 6.74], [6.14, 9.698, 8.075], [0.122, 8.522, 5.895], [1.529, 2.358, 12.524], [4.744, 5.787, 8.737], [5.435, 4.437, 6.122], [9.903, 0.354, 8.993], [4.439, 4.857, 13.985], [5.652, 0.36, 5.796], [0.051, 3.935, 6.517], [3.076, 4.072, 14.375], [9.838, 3.474, 7.912], [4.892, 4.292, 12.538], [8.956, 8.503, 7.931], [1.483, 0.451, 10.685], [2.058, 0.826, 12.173], [6.25, 2.236, 9.31], [4.578, 7.365, 8.311], [5.369, 8.294, 6.043], [9.338, 4.465, 5.564], [4.534, 9.823, 14.915], [8.583, 6.984, 5.652], [2.973, 9.179, 6.784], [0.458, 2.749, 10.204], [1.333, 9.26, 6.741], [5.412, 1.902, 7.958], [2.788, 4.012, 10.947], [9.041, 8.372, 6.309], [5.24, 8.67, 15.857], [1.845, 1.586, 6.64], [8.033, 2.713, 14.363], [5.596, 4.886, 7.684], [4.412, 4.104, 11.018], [6.351, 9.781, 9.673], [3.397, 1.702, 6.23], [1.625, 10.261, 13.289], [3.217, 5.222, 8.423], [0.969, 8.95, 8.298], [6.674, 5.241, 5.423], [6.468, 6.915, 22.759], [1.116, 1.9, 18.893], [-0.076, 5.176, 23.132], [1.936, 1.54, 15.976], [9.29, 1.826, 15.974], [4.62, 9.314, 13.355], [2.366, 8.672, 23.179], [5.171, 8.664, 23.128], [2.685, 3.417, 21.355], [-0.035, 3.428, 21.169], [9.698, 8.69, 19.434], [9.235, 1.639, 19.506], [2.367, 5.166, 23.173], [7.941, -0.082, 21.368], [6.467, -0.085, 22.755], [7.613, 8.668, 23.185], [-0.065, 0.062, 18.936], [-0.028, -0.081, 21.172], [7.137, 5.808, 17.074], [10.417, 1.679, 23.123], [2.69, -0.083, 21.364], [1.071, 4.902, 18.969], [5.222, 6.909, 21.17], [7.943, 6.922, 21.374], [2.707, 5.522, 18.078], [3.915, 1.762, 19.521], [5.742, 3.036, 17.274], [5.214, 3.414, 21.162], [2.361, 1.671, 23.174], [4.163, 8.678, 19.431], [5.638, -0.196, 19.123], [7.42, 1.473, 16.738], [2.716, 1.323, 17.86], [-0.027, 6.933, 21.179], [4.326, 0.001, 17.644], [7.937, 3.423, 21.362], [3.805, 5.166, 21.646], [7.608, 1.668, 23.174], [9.055, 5.172, 21.658], [1.217, 3.42, 22.752], [5.053, 3.382, 19.107], [5.22, -0.089, 21.167], [-0.06, 3.304, 16.752], [5.17, 5.16, 23.124], [3.198, 8.674, 17.426], [5.664, 4.492, 15.012], [-0.067, 6.83, 19.006], [1.826, 3.527, 15.779], [5.166, 1.667, 23.121], [7.607, 7.494, 14.865], [4.386, 6.727, 17.344], [1.223, 6.922, 22.762], [1.218, -0.079, 22.757], [3.954, 5.05, 19.548], [3.806, 8.668, 21.651], [7.613, 5.165, 23.183], [9.05, 1.672, 21.649], [3.038, 3.518, 17.369], [-0.077, 8.68, 23.143], [3.801, 1.668, 21.644], [3.03, 9.757, 15.553], [-0.295, 1.077, 14.496], [10.187, 6.778, 17.013], [5.839, 6.723, 15.703], [5.033, 0.838, 14.931], [6.463, 3.416, 22.75], [0.951, 10.107, 15.133], [9.059, 8.672, 21.663], [2.691, 6.92, 21.367], [10.107, 3.444, 18.921], [1.93, 7.307, 18.549], [9.191, 5.265, 19.515], [6.379, 0.528, 12.484], [1.515, 8.038, 16.08], [6.556, 1.746, 19.024], [6.981, 2.348, 17.773], [5.752, 7.014, 19.11], [7.981, 3.568, 17.906], [6.494, 4.982, 19.14], [4.482, 6.45, 14.253], [9.783, 8.762, 14.743], [7.285, 4.83, 18.002], [7.739, 0.421, 12.332], [1.818, -0.484, 18.19], [8.368, 9.664, 12.273], [8.324, 2.799, 13.002], [6.102, 2.473, 15.239], [0.892, 6.857, 16.387], [10.033, 0.225, 16.972], [8.71, 8.121, 14.84], [1.639, 5.638, 16.228], [6.77, 8.782, 18.843]]}, "run_times": ["melt and quench of 2 cells with the learned potential PET-MAD, 64 runs (164 atoms): 2,029 to 5,369 s each on 4 vCPUs (AMD EPYC, Intel Xeon).", "r²SCAN relaxation, 127 runs (164 atoms): 110 to 740 s each on 16 vCPUs (AMD EPYC, Intel Xeon).", "HSE06 single point, 4 runs (164 atoms): 589 to 679 s each on 16 vCPUs (AMD EPYC)."]}